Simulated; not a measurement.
{"formula": "Nb3Ir", "space_group": "Pm-3n", "property": "surface energy and work function", "of": {"face": "(1 1 1)", "terminations": ["3 Nb, with Ir at 0.74 Å beneath it as cut", "Ir, with 3 Nb at 0.74 Å beneath it as cut"]}, "method": {"name": "r²SCAN on a slab", "program": "dft", "known_error": "In our r²SCAN tests, work functions were 0.2 eV too low on average and up to 0.7 (37 faces of 16 crystals), and five elements' mean surface energies within 21% of measurement; compounds' are untested."}, "notes": ["The surface stress is rough: in our test on one face of a metal, it went from 0.8 to 1.9 N/m with the mesh and the thickness.", "The cut breaks 32.7 Nb–Nb (2.57 to 3.15 Å) and 26.1 Nb–Ir (2.88 Å) bonds per nm², for the two new faces together.", "The slab's two sides differ, so its energy and stress are their means, and any pair of numbers is in the order of the terminations.", "The slab is bare and stoichiometric. A learned potential (PET-OMat) chose its cut and starting positions, from which r²SCAN relaxed it, with its middle held. A reconstruction may have been missed, and no other thickness was tried.", "The values leave out spin–orbit coupling."], "structure": {"cell": {"a": 5.149}, "sites": [["Nb", "6c", 0.25, 0, 0.5], ["Ir", "2a", 0, 0, 0]], "relaxed_in": "r²SCAN", "starting_structure": "a measured one from the Crystallography Open Database", "slab": {"atoms": 32, "thickness_A": 11.9, "surface_cell": {"a": 7.28, "b": 7.28, "gamma": 60.0}}}, "values": {"mean_surface_energy_J_per_m2": 2.87, "work_function_eV": [3.69, 3.88], "mean_tensile_surface_stress_averaged_over_directions_N_per_m": 3.1, "outer_atoms_move_out_from_slab_middle_A": [{"Nb": -0.16}, {"Ir": -0.41}]}, "ground_state": {"method": "r²SCAN", "program": "dft", "energy_above_hull_meV_per_atom": 0, "magnetic_order": "none"}, "notes_on_the_results": {"notes": ["Another cut of this face gives 2.86 J/m²."]}, "run_times": {"this_property": ["The learned potential PET-OMat, first guess at the structure, which DFT may not use (8 atoms): 9 s on 4 vCPUs (AMD EPYC).", "The learned potential PET-OMat, screening and relaxations of candidate slabs, 3 runs (at most 112 atoms): from 30 s (1 face) to 84 s (8 faces) on 16 vCPUs (Intel Xeon), summing to 2.4 min.", "r²SCAN relaxation in a fixed cell, 7 runs (cell with vacuum): from 2.3 min (32 atoms, 25 k-points, 6 steps) to 16 min (64 atoms, 15 k-points, 7 steps) on 16 vCPUs, summing to 52 min.", "r²SCAN single point, 11 runs: from 18 s (16 atoms, 832 k-points) to 6.1 min (64 atoms, 40 k-points, cell with vacuum) on 16 vCPUs, summing to 20 min.", "r²SCAN single point, 3 runs (8 atoms): from 21 s (1,573 k-points) to 60 s (1,408 k-points) on 4 vCPUs (AMD EPYC), summing to 2.1 min.", "Together these used 20 vCPU-hours.", "These runs were for 7 cuts of its faces together."]}}